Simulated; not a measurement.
{"formula": "Ba3Sn2N2", "space_group": "P2_1/m", "property": "relaxed structure and formation energy", "method": {"name": "r²SCAN+rVV10", "program": "dft"}, "notes": ["A learned potential took the relaxation's first steps, and DFT finished it. No distortion of lower symmetry was looked for, except any that an order of spins or orbitals brings, so the crystal may be unstable against one.", "The values with spin–orbit coupling rest on a further run, with no atom moved. All the others leave it out.", "The hull is built from a list of measured and predicted phases of these elements, in the same method. Most of those were relaxed by a learned potential and then loosely by DFT, which in a few left the potential's cell as it was.", "The states at the Fermi level are averaged over about 0.1 eV.", "A label such as Ba1 counts that element's sites, in the structure's order.", "The formation energy is relative to bcc Ba, grey Sn and N₂ molecules.", "Our list of phases has no other structure of this formula, so none was compared."], "values": {"formation_energy_eV_per_atom": -0.75, "energy_above_hull_meV_per_atom": 72, "cohesive_energy_eV_per_atom": 4.06, "band_gap_eV": 0.0, "states_at_fermi_level_per_eV_per_atom": 0.18, "unenhanced_sommerfeld_coefficient_mJ_per_K2_per_mol_of_atoms": 0.42, "density_g_per_cm3": 5.62, "volume_Å3_per_atom": 28.59, "magnetic_order": "none", "formation_energy_with_spin_orbit_eV_per_atom": -0.751, "band_gap_with_spin_orbit_eV": 0.0, "states_at_fermi_level_with_spin_orbit_per_eV_per_atom": 0.18, "dimensions_of_bonding": 3, "is_polar": false, "nearest_neighbours_Å": {"Sn–N": 2.1, "Ba–N": 2.62, "Sn–Sn": 2.76}, "neighbours": {"Ba1": "5 N (1 at 2.71, 2 at 2.96 and 2 at 3.02 Å) and 3 Sn (2 at 3.44 and 1 at 3.80 Å)", "Ba2": "2 N at 2.80 Å (96° apart) and 5 Sn (2 at 3.52, 1 at 3.63 and 2 at 3.64 Å)", "Ba3": "3 N (1 at 2.62 and 2 at 2.82 Å) and 4 Sn (2 at 3.54 and 2 at 3.66 Å)", "Sn1": "2 N at 2.10 and 2.11 Å (101° apart) and 7 Ba at 3.44 to 3.63 Å", "Sn2": "2 Sn at 2.76 Å (99° apart) and 5 Ba (2 at 3.64, 2 at 3.66 and 1 at 3.80 Å) [2 more Ba at 4.12 to 4.13 Å]", "N1 and N2": "1 Sn at 2.10 to 2.11 Å and 5 Ba at 2.62 to 3.02 Å [NSnBa₅ octahedron, uneven bonds, angles 82 to 98°]"}, "shortest_distances_of_other_pairs_Å": {"Ba–Ba": 3.81}, "lowest_mixture_of_other_formulas": [{"formula": "BaSn", "space_group": "Cmcm", "share_of_atoms": 0.571, "formation_energy_eV_per_atom": -0.87, "structure_is_from": "the Materials Project"}, {"formula": "BaN2", "space_group": "C2/c", "share_of_atoms": 0.429, "formation_energy_eV_per_atom": -0.758, "structure_is_from": "the Materials Project"}], "energy_above_that_mixture_meV_per_atom": 72}, "structure": {"cell": {"a": 9.908, "b": 4.18, "c": 10.455, "beta": 112.44}, "sites": [["Ba", "2e", 0.02, 0.25, 0.1677], ["Ba", "2e", 0.633, 0.25, 0.8607], ["Ba", "2e", 0.8267, 0.25, 0.4466], ["Sn", "2e", 0.261, 0.25, 0.8468], ["Sn", "2e", 0.4077, 0.25, 0.4372], ["N", "2e", 0.0671, 0.25, 0.6699], ["N", "2e", 0.1774, 0.25, 0.005]], "relaxed_in": "r²SCAN+rVV10", "before_relaxation": {"source": "a calculated one from the Open Quantum Materials Database", "space_group": "P2_1/m", "cell": {"a": 9.969, "b": 4.221, "c": 10.557, "beta": 112.84}, "sites": [["Ba", "2e", 0.0197, 0.25, 0.1683], ["Ba", "2e", 0.6299, 0.25, 0.8581], ["Ba", "2e", 0.8245, 0.25, 0.4454], ["Sn", "2e", 0.263, 0.25, 0.8486], ["Sn", "2e", 0.4058, 0.25, 0.4365], ["N", "2e", 0.0679, 0.25, 0.6702], ["N", "2e", 0.1788, 0.25, 0.0063]]}}, "notes_on_the_results": {"notes": ["Through its 5 N, Ba1 shares edges with 6 Ba, and corners with 8 Ba (Ba–N–Ba 97 to 173°). Through its 2 N, Ba2 shares an edge with 1 Ba, and corners with 6 Ba (Ba–N–Ba 96 to 173°). Through its 3 N, Ba3 shares edges with 3 Ba, and corners with 6 Ba (Ba–N–Ba 96 to 172°). That count leaves out Sn.", "The relaxed crystal is itself among the listed phases, one built by analogy with a form of Ba₃Ge₂N₂.", "No moments survive from a start with parallel spins.", "Its electrons could fill whole bands, but these overlap the next by at least 1.51 eV."], "on_the_method": {"known_error": "On compounds with a large volume per atom in our tests, it missed measured formation enthalpies by 0.06 eV per atom and volumes by 1.7% on average. Its competing phases and elements may have used any of our builds. Put on one zero, their energies agreed within 0.13 meV per atom in nine of ten, but about one magnetic run in fifty ended in another state."}}, "run_times": {"relaxation_and_ground_state": ["The learned potential PET-MAD, first guess at the structure, which DFT may not use (14 atoms): 13 s on 4 vCPUs (AMD EPYC).", "r²SCAN+rVV10 single point (14 atoms, 24 k-points, spin-polarised): 18 s on 4 vCPUs (Intel Xeon).", "r²SCAN+rVV10 single point, 3 runs (14 atoms): from 8 s (100 k-points, light settings) to 12 s (240 k-points) on 16 vCPUs, summing to 30 s.", "r²SCAN+rVV10 relaxation (14 atoms, 100 k-points, 6 steps): 23 s on 16 vCPUs (Intel Xeon).", "r²SCAN+rVV10 single point with band energies (14 atoms, 120 k-points, bands at 186 k-points): 61 s on 16 vCPUs (Intel Xeon).", "r²SCAN+rVV10 single point with density of states (14 atoms, 48 k-points, 384-point k-mesh for the density of states): 18 s on 16 vCPUs (Intel Xeon).", "r²SCAN+rVV10+SOC single point with density of states (14 atoms, 48 k-points, 384-point k-mesh for the density of states): 58 s on 16 vCPUs (Intel Xeon).", "Together these used 53 vCPU-minutes."]}}